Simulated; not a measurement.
{"formula": "BiI3", "space_group": "R-3", "property": "point defect", "of": {"defect": "Zr on Bi's site"}, "method": {"name": "r²SCAN+rVV10 supercell at one k-point, searched from several starting structures in PBEsol, corrected for its size, and set against HSE06's band edges", "program": "VASP 6.6.1, with our DFT code for the band edges and the permittivity, and pydefect 0.10.1 for the correction"}, "notes": ["Charges from +1 to −3 were calculated, in a supercell of 48 atoms whose images lie 13.5 Å apart. There, at one mean-value k-point, away from Γ, VASP relaxed 23 defect structures with PBEsol, and then, with r²SCAN+rVV10, the best at each charge that the defect held. A relaxation stops, often at its first step in the second functional, once it is predicted to gain under 4 meV more in the first or 8 meV in the second, and that gain is counted. One that runs out of steps may have up to 50 meV left. The size correction (after Kumagai and Oba) uses a static permittivity of 6.1 to 16.1 by axis.", "Each charge's spin was chosen at a k-point that splits degenerate levels, and in PBEsol unless another came close there, so a higher one may be the true one. Only the nearest neighbours are listed, so longer bonds may be left out.", "The remaining notes are on the crystal's structure and ground state.", "Without spin–orbit coupling, the gap in r²SCAN+rVV10 of a compound of Pb, Bi or Po can be far wider than the real one, as it is in PbTe and Bi₂Te₃.", "With spin–orbit coupling a gap in r²SCAN+rVV10 is usually too narrow, so it needn't be nearer the real one than the gap without."], "caution": "Some of these results are doubtful; see the notes after them.", "values": {"stable_charges": null, "transition_levels": null, "formation_energy_with_fermi_level_at_valence_band_top_eV": null, "formation_energy_with_fermi_level_in_mid_gap_eV": null}, "structure": {"cell": {"a": 7.55, "c": 20.871}, "sites": [["Bi", "6c", 0, 0, 0.1666], ["I", "18f", 0.0033, 0.3353, 0.9198]], "relaxed_in": "r²SCAN+rVV10", "starting_structure": "a measured one from the Crystallography Open Database"}, "ground_state": {"method": "r²SCAN+rVV10", "program": "our DFT code", "energy_above_hull_meV_per_atom": 0, "magnetic_order": "none"}, "notes_on_the_results": {"notes": ["The band edges are HSE06's, by our DFT code, 3.1 eV apart. Aligned by the mean electrostatic potential, HSE06's valence-band top lies 0.26 eV below r²SCAN+rVV10's, and its conduction-band bottom 0.11 eV above r²SCAN+rVV10's, whose gap is 2.71 eV with the supercell's settings. These values leave out spin–orbit coupling, which narrows the ground state's gap by 1.22 eV. Unless it is said below, a deep level stays put while those edges move, so its depth changes by that edge's shift.", "The defect's levels aren't settled, since at a charge of −3 the whole cell rearranged. Started from the same rearrangement, the perfect supercell gains nothing that matters in PBEsol, so the rearrangement is the defect's own, and reaches too far for this cell.", "The study goes on without counting those runs of the defect, so none of the numbers below is settled. As the Fermi level rises through the gap, the defect's charge goes from +1 to 0, then −1, then −2, then −3. (+1/0) lies 2.18 eV above the valence-band top and 0.90 eV below the conduction-band bottom. (0/−1) lies 2.51 eV above the valence-band top and 0.58 eV below the conduction-band bottom. (−1/−2) lies 2.68 eV above the valence-band top and 0.40 eV below the conduction-band bottom. (−2/−3) lies 3.06 eV above the valence-band top and 0.02 eV below the conduction-band bottom. A missing state could only deepen the donor level.", "At a charge of +1, it has 6 I at 2.87 to 2.90 Å, where Bi had 6 I at 3.09 Å. At a charge of 0, with one unpaired electron and 81% of the atoms' spin on one Zr, it has 6 I at 2.89 to 2.99 Å, where Bi had 6 I at 3.09 Å. At a charge of −1, it has 6 I at 2.91 to 3.09 Å and 1 Bi at 3.11 Å, where Bi had 6 I at 3.09 Å, and lies 0.5 Å off the site, and one Bi atom has moved 0.8 Å towards the defect's site. At a charge of −2, with one unpaired electron and 63% of the atoms' spin on one Zr, it has 1 Bi at 2.93 Å and 6 I at 2.94 to 3.13 Å, where Bi had 6 I at 3.09 Å, and lies 0.5 Å off the site, and one Bi atom has moved 0.9 Å towards the defect's site. At a charge of −3, with two unpaired electrons and 63% of the atoms' spin on one Bi and one Zr, it has 1 Bi at 2.89 Å and 6 I at 2.93 to 3.15 Å, where Bi had 6 I at 3.09 Å, and lies 0.5 Å off the site, and one Bi atom has moved 1.0 Å towards the defect's site.", "Formation energy, not settled: 0.03 eV with the Fermi level in mid-gap (−1.51 eV at the valence-band top and −0.33 eV at the conduction-band bottom), with chemical potentials, counted from the elements at 0 K, of −2.57 eV for Zr and 0.00 eV for Bi, in equilibrium with elemental Bi and solid ZrI₄ from the Materials Project. By these energies the crystal can't form from I₂ at 1000 K and 1 bar (−1.06 eV for I), so the growth that needs the least of that gas is taken, whether or not it is the best. Where the energy is below zero, the defect would form until it had moved the Fermi level.", "At a charge of 0 the defect can capture a hole from the valence-band top, which frees 2.18 eV. Its luminescence isn't settled, since its levels aren't, so these numbers are only for information. The atoms then move, by 3.4 amu^½ Å in mass-weighted distance, and give 0.32 eV to phonons, so the emission peaks at 1.86 eV. Of that relaxation, 0.14 eV is the correction for the cell's size, mostly for the ions' polarisation beyond it. The motion and its forces are only those within the cell. By the forces that set off that motion, the phonons' mean energy is 14 meV, and so the Huang–Rhys factor is 23. That makes the band 0.16 eV wide at half its height in the cold, and 0.31 eV at 300 K. The two states' parabolas cross 2.7 eV up, which is the classical barrier to capture without light. Any error in HSE06's gap passes into these energies.", "At a charge of −3 at least one starting structure didn't settle, or rearranged the whole cell, and is left out. Where Zr has a partly filled d or f shell, its levels are less sure, since r²SCAN misplaces such a shell. That near the conduction-band bottom, and at so high a charge, (−2/−3) may not lie in the gap at all, given the error of the correction for the cell's size.", "These further numbers aren't settled. Another state at a charge of −3 isn't counted, since the whole cell rearranged. If it is counted, then by r²SCAN+rVV10's own states, at +1, 0, −1, −2 and −3, the uncounted state at a charge of −3 misses being stable by 0.11 eV."], "on_the_method": {"known_error": "Twenty donors' levels were 0.15 eV from measured ones on average, but the seven deeper than 0.1 eV were 0.4 off and the worst 1.4; formation energies were 0.5 eV off for Schottky and Frenkel pairs, nearly all in halides, and a like calculation of neutral oxygen vacancies was 0.8 eV off."}}, "run_times": {"this_property": ["Our DFT code, r²SCAN single point, 2 runs (8 atoms): 5 s (3×3×3 k-mesh) and 10 s (5×5×5 k-mesh) on 4 vCPUs (AMD EPYC).", "Our DFT code, r²SCAN single point with band energies, 3 runs (8 atoms, 3×3×3 k-mesh): from 9 s (bands at 25 k-points) to 12 s (bands at 52 k-points) on 4 vCPUs (AMD EPYC), summing to 32 s.", "Our DFT code, HSE06 single point with band energies (8 atoms, 3×3×3 k-mesh, bands at 4 k-points): 55 s on 16 vCPUs (AMD EPYC).", "Our DFT code, r²SCAN single point with band energies (8 atoms, 4×4×4 k-mesh, bands at 4 k-points): 13 s on 4 vCPUs (AMD EPYC).", "Our DFT code, r²SCAN DFPT Γ-point phonons, permittivity and Born charges with their ground state (8 atoms, 4×4×4 k-mesh, further k-points of its own for the field's response): 80 s on 4 vCPUs (AMD EPYC 9R45).", "pydefect, finite-size charge corrections, 29 runs: 2 to 4 s each on 4 vCPUs, summing to 72 s.", "Its runs, timed or not, include those on the perfect crystal, and any on an element, but not those behind its hull of competing phases."]}}